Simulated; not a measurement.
{"formula": "Nb5Ga3", "space_group": "I4/mcm", "property": "Bader charges", "method": {"name": "r²SCAN, with Bader's analysis of the density", "program": "our DFT code", "known_error": "In our tests on over 100 crystals, our DFT code's and VASP's mean charges of an element differed by 0.01 e in the median, and by about 0.3 e at most, in perchlorates, where our DFT code's match a calculation with all the electrons."}, "notes": ["Sites are numbered by element in the order of the structure's list, and are given only where an element's atoms differ by 0.05 e or more.", "A Bader charge is not an oxidation state: in a salt it's usually smaller, and in an alloy it also counts how the atoms share the space.", "Our own script averages the atoms' charges, and gives any maximum of the density on a bond between two like atoms of a non-metal or metalloid to those atoms.", "Electrons between the atoms, as in an electride, count as an atom's unless the density has a maximum there."], "values": {"mean_charges_e": {"Nb": 0.59, "Ga": -0.99}, "charges_of_unlike_sites_e": {"Nb1": 0.47, "Nb2": 0.62, "Ga1": -0.94, "Ga2": -1.01}, "mean_basin_volumes_Å3": {"Nb": 16.5, "Ga": 17.4}}, "structure": {"cell": {"a": 10.318, "c": 5.053}, "sites": [["Nb", "4b", 0, 0.5, 0.25], ["Nb", "16k", 0.0759, 0.2207, 0], ["Ga", "4a", 0, 0, 0.25], ["Ga", "8h", 0.1652, 0.6652, 0]], "relaxed_in": "r²SCAN", "starting_structure": "a calculated one from the Materials Project"}, "ground_state": {"method": "r²SCAN", "program": "our DFT code", "energy_above_hull_meV_per_atom": 10, "magnetic_order": "none"}, "run_times": {"this_property": ["Our DFT code, r²SCAN single point with Bader charges (16 atoms, 320 k-points): 1.8 min on 4 vCPUs (Intel Xeon)."]}}